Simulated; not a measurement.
{"formula": "Mg2CoH5", "space_group": "P4/nmm", "property": "surface energy and band edges", "of": {"face": "(1 0 1)", "termination": "Mg2H3, with 2 H at 0.12 Å beneath it as cut"}, "method": {"name": "r²SCAN on a slab, with HSE06 for the band edges that are marked so", "program": "dft", "known_error": "In our tests on ten faces, ionisation energies were on average 0.4 eV off in HSE06 and 0.8 in r²SCAN, and up to 1.1 and 1.7 too low (MgO), and seven faces' affinities 0.3 and 0.4 eV off on average, and up to 0.9 and 1.2; the surface energy is untested."}, "notes": ["The cut breaks 28.7 Mg–H (2.17 to 2.36 Å) bonds per nm², for the two new faces together.", "The slab is bare and stoichiometric. A learned potential (PET-OMat) chose its cut and starting positions, from which r²SCAN relaxed it, with its middle held. A reconstruction may have been missed."], "caution": "Some of these results are doubtful; see the notes after them.", "values": {"surface_energy_J_per_m2": 0.65, "ionisation_energy_eV": 3.11, "electron_affinity_eV": 2.72, "ionisation_energy_hse06_eV": 3.45, "electron_affinity_hse06_eV": 2.13, "gap_at_face_eV": 0.39, "tensile_surface_stress_averaged_over_directions_N_per_m": 0.9, "outer_atoms_move_out_from_slab_middle_A": {"H": 0.08, "Mg": -0.23}}, "structure": {"origin_choice": 2, "cell": {"a": 4.415, "c": 6.542}, "sites": [["Mg", "2a", 0.75, 0.25, 0], ["Mg", "2b", 0.75, 0.25, 0.5], ["Co", "2c", 0.25, 0.25, 0.2422], ["H", "2c", 0.25, 0.25, 0.0062], ["H", "8j", 0.0092, 0.0092, 0.2704]], "relaxed_in": "r²SCAN", "starting_structure": "a calculated one from the Materials Project", "slab": {"atoms": 80, "thickness_A": 18.3, "surface_cell": {"a": 4.42, "b": 7.89, "gamma": 90.0}}}, "ground_state": {"method": "r²SCAN", "program": "dft", "energy_above_hull_meV_per_atom": 0, "magnetic_order": "none"}, "notes_on_the_results": {"notes": ["The band edges in HSE06 rest on its gap for the crystal, of 1.32 eV. If this gap lies between the filled and the empty d levels of Co, HSE06 may overstate it, since in pyrite it sets such levels over 1 eV farther apart than GW does (Zhang and Jiang, 2021, Front. Chem. 9, 747972).", "The remaining notes are on the crystal's structure and ground state.", "In r²SCAN, a gap as narrow as this crystal's is often half the real one, or less."]}, "run_times": {"this_property": ["The learned potential PET-OMat, first guess at the structure, which DFT may not use (16 atoms): 11 s on 4 vCPUs (AMD EPYC).", "The learned potential PET-OMat, screening and relaxations of candidate slabs, 3 runs (at most 128 atoms): from 85 s (1 face) to 5.0 min (12 faces) on 16 vCPUs, summing to 8.7 min.", "r²SCAN relaxation in a fixed cell, 8 runs (cell with vacuum): from 16 s (48 atoms, 20 k-points, 5 steps) to 56 s (128 atoms, 10 k-points, 4 steps) on 16 vCPUs (AMD EPYC), summing to 4.5 min.", "r²SCAN single point, 11 runs (cell with vacuum): from 11 s (48 atoms, 12 k-points) to 47 s (128 atoms, 21 k-points) on 16 vCPUs (AMD EPYC), summing to 4.4 min.", "r²SCAN single point, 4 runs: from 10 s (16 atoms, 280 k-points) to 17 s (48 atoms, 12 k-points, cell with vacuum) on 4 vCPUs (AMD EPYC), summing to 56 s.", "r²SCAN single point with band energies, 4 runs (cell with vacuum): from 34 s (80 atoms, 28 k-points, bands at 26 k-points) to 2.0 min (128 atoms, 21 k-points, bands at 21 k-points) on 16 vCPUs (AMD EPYC), summing to 4.6 min.", "r²SCAN single point with band energies, 2 runs (16 atoms, bands at 1 k-point): 7 s (108 k-points) and 7 s (245 k-points) on 4 vCPUs (AMD EPYC).", "HSE06 single point with band energies (16 atoms, 108 k-points, bands at 1 k-point): 11 s on 16 vCPUs (AMD EPYC).", "HSE06 single point, 4 runs (cell with vacuum): from 38 s (48 atoms, 12 k-points) to 2.9 min (80 atoms, 8 k-points) on 16 vCPUs (AMD EPYC), summing to 7.2 min.", "Together these used 8.0 vCPU-hours.", "These runs were for 4 cuts of its faces together."]}}